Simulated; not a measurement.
{"formula": "CaBi2FeO6", "space_group": "R3", "property": "Bader charges", "method": {"name": "r²SCAN+U (U = 2.5 eV on Fe), with Bader's analysis of the density", "program": "our DFT code", "known_error": "In our tests on over 100 crystals, our DFT code's and VASP's mean charges of an element differed by 0.01 e in the median, and by about 0.3 e at most, in perchlorates, where our DFT code's match a calculation with all the electrons."}, "notes": ["Sites are numbered by element in the order of the structure's list, and are given only where an element's atoms differ by 0.05 e or more.", "A Bader charge is not an oxidation state: in a salt it's usually smaller, and in an alloy it also counts how the atoms share the space.", "Our own script averages the atoms' charges, and gives any maximum of the density on a bond between two like atoms of a non-metal or metalloid to those atoms.", "The values leave out spin–orbit coupling.", "The remaining notes are on the crystal's structure and ground state.", "In our tests on oxides, the gap in r²SCAN with a U missed measured ones by 0.5 eV on average, and was about as often too wide as too narrow.", "r²SCAN+U can choose the wrong magnetic order, or give one to a crystal that really has none."], "caution": "The crystal's structure or ground state is in some doubt; see the notes after the results.", "values": {"mean_charges_e": {"Ca": 1.58, "Bi": 2.02, "Fe": 1.9, "O": -1.25}, "charges_of_unlike_sites_e": {"Bi1": 2.12, "Bi2": 1.92}, "mean_basin_volumes_Å3": {"Ca": 11.6, "Bi": 17.7, "Fe": 8.1, "O": 14.1}}, "structure": {"cell": {"a": 5.705, "c": 14.841}, "sites": [["Ca", "3a", 0, 0, 0], ["Bi", "3a", 0, 0, 0.2153], ["Bi", "3a", 0, 0, 0.7224], ["Fe", "3a", 0, 0, 0.5083], ["O", "9b", 0.0001, 0.7266, 0.6071], ["O", "9b", 0.0075, 0.4047, 0.7811]], "relaxed_in": "r²SCAN+U (U = 2.5 eV on Fe)", "starting_structure": "a calculated one from the Alexandria database"}, "ground_state": {"method": "r²SCAN+U", "program": "our DFT code", "energy_above_hull_meV_per_atom": 86, "magnetic_order": "antiferromagnetic", "kind_of_order_is_decided_in_this_method": false}, "notes_on_the_results": {"notes": ["The remaining notes are on the crystal's structure and ground state.", "The magnetic order is undecided, since the states that were compared may fill their orbitals differently.", "In its magnetic order, a distortion strains the crystal by up to 0.4% and shifts atoms by up to 0.03 Å, which is averaged out in the structure that is given."]}, "run_times": {"this_property": ["Our DFT code, r²SCAN+U single point with Bader charges (20 atoms, 168 k-points, spin-polarised): 1.7 min on 16 vCPUs (AMD EPYC)."]}}